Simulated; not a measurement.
{"formula": "Rb2SiTeSe2", "space_group": "C2/m", "property": "refractive index and optical absorption", "method": {"name": "r²SCAN+rVV10 by independent particles, moved to HSE06's gap, without excitons, local fields, phonons or spin–orbit coupling", "program": "dft", "known_error": "In our tests on 54 crystals with direct gaps over 1.2 eV, it missed the refractive index measured below the gap by 3% on average, while Abbe numbers were about a quarter too high, and absorption near the edge was often only half the measured."}, "notes": ["If p, d or f levels of Te form a band edge, spin–orbit coupling mixes them, which can brighten a weak or forbidden transition, though not one that parity forbids, and can shrink the spread between polarisations.", "The onsets share the error of HSE06's gap. In our tests on 150 semiconductors to which it gave 1 to 4 eV, HSE06 missed the measured gap by 0.3 eV on average, and was up to about 1 eV too narrow in ionic ones.", "Coordinates of k are in the reciprocal axes of the conventional cell.", "The remaining notes are on the crystal's structure and ground state.", "The gap in r²SCAN+rVV10 is typically 20 to 30% too narrow, by our tests."], "caution": "Some of these results are doubtful; see the notes after them.", "values": {"refractive_index_at_long_wavelengths": 2.09, "electronic_permittivity": 4.38, "refractive_index_at_589_nm": 2.2, "refractive_index_at_589_nm_by_polarisation": {"along b": 2.06, "nearly perpendicular to the bc plane": 2.2, "at 6° from c": 2.33}, "birefringence_at_long_wavelengths": 0.203, "birefringence_at_589_nm": 0.273, "abbe_number": null, "onset_of_direct_absorption_at_1_per_μm_eV": 3.02, "onset_above_band_gap_eV": 0.64, "onset_of_direct_absorption_at_10_per_μm_eV": 3.79, "direct_absorption_at_589_nm_per_μm": 0, "efficiency_of_an_ideal_solar_cell_0.5_μm_thick_by_direct_absorption_percent": 3.9}, "structure": {"cell": {"a": 13.928, "b": 7.215, "c": 10.182, "beta": 124.95}, "sites": [["Rb", "4i", 0.0775, 0, 0.3647], ["Rb", "4i", 0.2834, 0, 0.1611], ["Si", "4i", 0.3846, 0, 0.8224], ["Te", "4i", 0.3971, 0, 0.5912], ["Se", "4g", 0, 0.2586, 0], ["Se", "4i", 0.2079, 0, 0.7742]], "relaxed_in": "r²SCAN+rVV10", "starting_structure": "a calculated one from the Open Quantum Materials Database"}, "ground_state": {"method": "r²SCAN+rVV10", "program": "dft", "energy_above_hull_meV_per_atom": 1, "magnetic_order": "none"}, "notes_on_the_results": {"notes": ["Every transition is moved up by 0.53 eV, which makes the least direct gap 2.65 eV, as in HSE06. The band gap in HSE06 is 2.38 eV, and without phonons nothing is absorbed between the two.", "The transition across r²SCAN+rVV10's least direct gap, at a point near k = (0.89, 0, −0.34), is forbidden or nearly so: its Kane energy 2|p|²/m is under 0.01 eV. The first transition at that point whose mean Kane energy is 1 eV or more lies 1.17 eV higher.", "Direct absorption that is under 1 per μm, but can still matter in a thick piece, begins at the least direct gap of 2.65 eV.", "Some polarisation reaches 1 per μm at 2.97 eV, and at 3.35 eV all of them do, a spread of 0.39 eV. The first polarisation lies nearly perpendicular to the ab plane and the last at 45° from a, 41° apart.", "Up to 10 eV, the mean ε₂, smoothed by 0.1 eV, has peaks of 3.5 at 4.1 eV and 8.3 at 7.0 eV.", "The mean index rises by 0.0961 from 656 to 486 nm, for an Abbe number of 12.5, which doesn't count, since the crystal absorbs at or near those wavelengths.", "Sunlight (AM1.5G) offers 7.7 mA/cm² above the band gap of 2.38 eV, of which a film 500 nm thick on a mirror, with no reflection at its front, absorbs 2.1 by direct transitions. With only the radiative loss of a perfect absorber with that gap, a film's efficiency would be 3.9%.", "Spin–orbit coupling, which is left out, narrows the least direct gap by 0.16 eV, and may move the onsets by as much."]}, "run_times": {"this_property": ["HSE06 single point with band energies (12 atoms, 30 k-points, bands at 5 k-points): 23 s on 16 vCPUs (Intel Xeon).", "r²SCAN+rVV10 single point with independent-particle optics (12 atoms, 45 k-points, 142 bands, k·p interpolation between the k-points): 2.6 min on 4 vCPUs (Intel Xeon).", "r²SCAN+rVV10 single point with independent-particle optics (12 atoms, 45 k-points, 1 k-point for the optics, 25 empty bands): 69 s on 4 vCPUs (Intel Xeon).", "Together these used 21 vCPU-minutes."]}}